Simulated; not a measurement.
{"formula": "LiGaSi", "space_group": "F-43m", "property": "Pockels effect", "method": {"name": "r²SCAN perturbation theory for χ⁽²⁾, the Raman tensors, the Born charges and the vibrations at Γ, in a clamped cell at 0 K and at low optical frequency", "program": "The DFT code, with our own scripts for combining those by Veithen, Gonze and Ghosez's formula", "known_error": "In our tests on three crystals whose gaps in r²SCAN are under 1.5 eV, CdSe's r was 0.9 times the measured one, GaAs's 1.4 times, and CuCl's had the wrong sign."}, "notes": ["r is in Voigt's notation, with x, y and z along a, b and c. Symmetry gives the entries that aren't listed, and all change sign in the inverted crystal.", "Each largest value is over all polarisations of the light and directions of the field. The field's sense, which isn't given, is the one that makes r positive, and its parts' signs follow that.", "A field E changes the refractive index n by −n³rE/2.", "A direction in square brackets is a lattice vector's.", "The remaining notes are on the crystal's structure and ground state.", "A real form can lie above another if it is made at high pressure or temperature. DFT can also misrank two forms, as r²SCAN puts rutile above anatase, and hcp Co above bcc."], "caution": "The crystal's structure or ground state is in some doubt; see the notes after the results.", "structure": {"cell": {"a": 5.828}, "sites": [["Li", "4a", 0, 0, 0], ["Ga", "4c", 0.25, 0.25, 0.25], ["Si", "4b", 0.5, 0.5, 0.5]], "relaxed_in": "r²SCAN", "starting_structure": "a calculated one from the Materials Project"}, "values": {"largest_r_pm_per_V": 0.29, "largest_n3r_pm_per_V": 21.1, "largest_n3r_over_the_permittivity_along_the_field_pm_per_V": 1.06, "of_the_largest_r": {"light_polarised": "along [111]", "field": "along [111]", "electrons_part_pm_per_V": 0.86, "ions_part_pm_per_V": -0.57, "clamped_permittivity_along_the_field": 19.8, "vibrations_that_give_most": [{"frequency_cm-1": 326, "part_pm_per_V": -0.71, "kinetic_energy": "69% on Si, 17% on Ga and 14% on Li"}, {"frequency_cm-1": 329, "part_pm_per_V": 0.15, "kinetic_energy": "80% on Li and 16% on Ga"}]}, "r_pm_per_V": {"r41": -0.25}, "electrons_parts_pm_per_V": {"r41": -0.74}, "ions_parts_pm_per_V": {"r41": 0.49}, "refractive_index": 4.167}, "ground_state": {"method": "r²SCAN", "program": "dft", "energy_above_hull_meV_per_atom": 44, "magnetic_order": "none"}, "notes_on_the_results": {"notes": ["The electrons' response keeps r²SCAN's own gap, which is about 0.3 eV on its k-mesh, though a mesh can miss the band edges. The cell is clamped, as above its acoustic resonances, so the part that a piezoelectric strain adds is left out.", "The product n³r is largest for about the same light and field as r.", "The ratio of n³r to the clamped permittivity along the field is largest for about the same light and field as r.", "The remaining notes are on the crystal's structure and ground state.", "Another structure of this formula, one built by analogy with a form of LiGaGe, in space group P6_3mc, lies 37 meV per atom below the crystal.", "In r²SCAN, a gap as narrow as this crystal's is often half the real one, or less."]}, "run_times": {"this_property": ["r²SCAN DFPT Raman tensors and χ⁽²⁾ with their ground state (3 atoms, 6×6×6 k-mesh, 16×16×16 k-mesh for the density and further k-points of its own for the field's response): 86 s on 16 vCPUs (Intel Xeon).", "r²SCAN DFPT Γ-point phonons, permittivity and Born charges with their ground state (3 atoms, 7×7×7 k-mesh, 12×12×12 k-mesh for the density and further k-points of its own for the field's response): 52 s on 4 vCPUs (Intel Xeon).", "Together these used 26 vCPU-minutes."]}}